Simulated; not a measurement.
{"material": "β-Al₀.₂₅Ga₁.₇₅O₃/β-Al₀.₇₅In₀.₅Ga₀.₇₅O₃ on β-Al₀.₇₅In₀.₅Ga₀.₇₅O₃(001)", "family": "junctions of β-Ga₂O₃'s alloys", "design": {"substrate": "beta-Al0.75In0.5Ga0.75O3", "face": "001", "first": "beta-Al0.25Ga1.75O3", "second": "beta-Al0.75In0.5Ga0.75O3"}, "junction": "β-Al₀.₂₅Ga₁.₇₅O₃/β-Al₀.₇₅In₀.₅Ga₀.₇₅O₃ on β-Al₀.₇₅In₀.₅Ga₀.₇₅O₃(001)", "structure": "β-gallia", "substrate": "β-Al₀.₇₅In₀.₅Ga₀.₇₅O₃", "face": "(001)", "method": {"program": "dft", "version": "0.2.0 for most permittivities and relaxations of superlattices", "settings": "PAW at 520 eV. Each layer is relaxed in r²SCAN as a strained bulk crystal. Its band edges are those of a dielectric-dependent hybrid, which is PBE0 with its share of exact exchange set once to the inverse of the layer's electronic permittivity in r²SCAN. r²SCAN adds the shifts from a finer k-mesh and from spin–orbit coupling. The potentials at the atoms of an r²SCAN superlattice line up the two layers, whose middles are held while the interfaces relax, and the barriers are the mean of its two interfaces'."}, "check_against_measurements": {"summary": "The barrier for electrons was compared with 10 measured junctions of β-(Al,Ga)₂O₃ on β-Ga₂O₃ (Bhuiyan et al., 2020, 2021 and 2023; Wakabayashi et al., 2018), each a valence offset from photoemission plus measured gaps, with up to 52% Al, which was rounded to eighths. Its mean error was 0.07 eV in a value and 0.12 eV in a change between two junctions, but nine of the ten come from one laboratory and are uncertain by 0.15 to 0.2 eV, and four are on (100), which isn't offered here since its calculated value depends by up to 0.2 eV on where the alloy's cell is cut. The barrier for holes, on which the type of alignment rests, failed its check, and the face's effect, alloys with In or more Al, other substrates and the gaps are unchecked.", "properties": {"barrier for electrons": {"bar": "met", "least_change_taken_as_resolved": "0.2 eV"}}, "failed": {"barrier for holes": "an error in a change of 0.133 eV, against a bar of 0.06 and 0.125 for predicting no change"}}, "warnings": "An alloy is one small ordered cell, the interfaces are undoped, and the atoms don't vibrate. Whether a layer could be grown, or would relax its strain, separate or take another structure, is untested.", "definitions": "The barrier for electrons is the second layer's conduction edge less the first's, and that for holes is the first's valence edge less the second's. Of the four methods, the last is the result, and the only one that the check against measurements speaks of. The substrate only sets the lattice in the plane. Strain is positive under tension, against a lattice that in an alloy is interpolated linearly between calculated ones.", "barriers_from_the_first_layer_into_the_second_eV": {"r²SCAN": {"electrons": -0.0, "holes": -0.071}, "HSE06": {"electrons": -0.061, "holes": -0.077}, "dielectric-dependent hybrid": {"electrons": -0.021, "holes": 0.008}, "that hybrid with spin–orbit coupling": {"electrons": -0.02, "holes": 0.008}}, "calculated_alignment": "between straddling and staggered, as one barrier is under 0.1 eV", "layers": [{"material": "β-Al₀.₂₅Ga₁.₇₅O₃", "is_an_ordered_model_of_an_alloy": true, "strains_along_the_cell_vectors_in_the_plane_percent": [2.07, 2.02], "principal_strains_in_the_plane_percent": [2.02, 2.07], "strain_along_the_growth_percent": -1.17, "mean_bonds_A": {"Al–O": 1.965, "Ga–O": 2.014, "Ga–O in tetrahedra": 1.856}, "electronic_permittivity_r2scan": 3.71, "share_of_exact_exchange": 0.27, "orbitals_of_the_edges_r2scan": {"valence": {"O 2p": 0.986, "Ga 3d": 0.01}, "conduction": {"O 2s": 0.308, "O 2p": 0.027, "Al 3s": 0.042, "Ga 4s": 0.615, "Ga 4p": 0.008}}, "gap_eV": {"r²SCAN": 2.899, "HSE06": 4.032, "dielectric-dependent hybrid": 4.953, "that hybrid with spin–orbit coupling": 4.954}, "structure_before_relaxing_A": {"symbols": ["O", "O", "O", "O", "O", "O", "O", "O", "O", "O", "O", "O", "Al", "Ga", "Ga", "Ga", "Ga", "Ga", "Ga", "Ga"], "cell": [[12.45, 0.0, 0.0], [0.0, 3.084, 0.0], [-1.367156, 0.0, 5.549335]], "positions": [[1.903863, 0.0, 0.610427], [8.128863, 1.542, 0.610427], [5.823841, 0.0, 1.426179], [12.048841, 1.542, 1.426179], [9.698703, 0.0, 2.42506], [3.473703, 1.542, 2.42506], [1.384141, 0.0, 3.124276], [7.609141, 1.542, 3.124276], [5.259003, 0.0, 4.123156], [-0.965997, 1.542, 4.123156], [9.178981, 0.0, 4.938909], [2.953981, 1.542, 4.938909], [7.787713, 0.0, 1.742491], [1.562713, 1.542, 1.742491], [3.295131, 0.0, 3.806844], [9.520131, 1.542, 3.806844], [11.049233, 0.0, 1.137614], [4.824233, 1.542, 1.137614], [0.033611, 0.0, 4.411722], [6.258611, 1.542, 4.411722]]}, "structure_after_relaxing_A": {"symbols": ["O", "O", "O", "O", "O", "O", "O", "O", "O", "O", "O", "O", "Al", "Ga", "Ga", "Ga", "Ga", "Ga", "Ga", "Ga"], "cell": [[12.45, 0.0, 0.0], [0.0, 3.084, 0.0], [-1.411889, 0.0, 5.551357]], "positions": [[1.836562, -0.0, 0.593101], [8.038378, 1.542, 0.6504], [5.893737, -0.0, 1.456617], [12.032791, 1.542, 1.432425], [9.60494, -0.0, 2.368177], [3.462334, 1.542, 2.409056], [1.37781, -0.0, 3.144957], [7.584348, 1.542, 3.108207], [5.235697, -0.0, 4.122697], [-1.032598, 1.542, 4.094659], [9.162126, -0.0, 4.935399], [2.989848, 1.542, 4.971765], [7.757379, -0.0, 1.742883], [1.537894, 1.542, 1.737351], [3.301237, -0.0, 3.824443], [9.477957, 1.542, 3.790392], [11.042912, -0.0, 1.158506], [4.895385, 1.542, 1.190211], [-0.041083, -0.0, 4.372304], [6.223458, 1.542, 4.410013]]}}, {"material": "β-Al₀.₇₅In₀.₅Ga₀.₇₅O₃", "is_an_ordered_model_of_an_alloy": true, "strains_along_the_cell_vectors_in_the_plane_percent": [0.0, 0.0], "principal_strains_in_the_plane_percent": [-0.0, 0.0], "strain_along_the_growth_percent": 0.46, "mean_bonds_A": {"In–O": 2.142, "Al–O": 1.978, "Al–O in tetrahedra": 1.803, "Ga–O in tetrahedra": 1.842}, "electronic_permittivity_r2scan": 3.53, "share_of_exact_exchange": 0.283, "orbitals_of_the_edges_r2scan": {"valence": {"O 2p": 0.97, "Al 3p": 0.011, "Ga 4p": 0.005}, "conduction": {"O 2s": 0.272, "O 2p": 0.106, "In 5s": 0.237, "In 5p": 0.015, "Al 3s": 0.092, "Al 3p": 0.006, "Ga 4s": 0.267, "Ga 4p": 0.005}}, "gap_eV": {"r²SCAN": 2.828, "HSE06": 3.894, "dielectric-dependent hybrid": 4.94, "that hybrid with spin–orbit coupling": 4.942}, "structure_before_relaxing_A": {"symbols": ["O", "O", "O", "O", "O", "O", "O", "O", "O", "O", "O", "O", "In", "Al", "In", "Al", "Al", "Ga", "Ga", "Ga"], "cell": [[12.45, 0.0, 0.0], [0.0, 3.084, 0.0], [-1.307134, 0.0, 5.694914]], "positions": [[1.910465, 0.0, 0.626441], [8.135465, 1.542, 0.626441], [5.839267, 0.0, 1.463593], [12.064267, 1.542, 1.463593], [9.724932, 0.0, 2.488678], [3.499932, 1.542, 2.488678], [1.417933, 0.0, 3.206237], [7.642933, 1.542, 3.206237], [5.303599, 0.0, 4.231321], [-0.921401, 1.542, 4.231321], [9.232401, 0.0, 5.068474], [3.007401, 1.542, 5.068474], [7.80656, 0.0, 1.788203], [1.58156, 1.542, 1.788203], [3.336306, 0.0, 3.906711], [9.561306, 1.542, 3.906711], [11.061537, 0.0, 1.167457], [4.836537, 1.542, 1.167457], [0.081328, 0.0, 4.527457], [6.306328, 1.542, 4.527457]]}, "structure_after_relaxing_A": {"symbols": ["O", "O", "O", "O", "O", "O", "O", "O", "O", "O", "O", "O", "In", "Al", "In", "Al", "Al", "Ga", "Ga", "Ga"], "cell": [[12.45, 0.0, 0.0], [0.0, 3.084, 0.0], [-1.297388, 0.0, 5.721141]], "positions": [[1.708773, -0.0, 0.618078], [8.243348, 1.542, 0.564816], [5.731296, -0.0, 1.460956], [12.016004, 1.542, 1.434242], [9.932262, 0.0, 2.58618], [3.316132, 1.542, 2.294601], [1.245405, -0.0, 3.086074], [7.85273, 1.542, 3.432049], [5.43486, 0.0, 4.239164], [-0.924081, 1.542, 4.265375], [9.452108, 0.0, 5.168558], [2.894796, 1.542, 5.146222], [7.867238, 0.0, 1.896537], [1.406737, 1.542, 1.709791], [3.311372, -0.0, 3.81626], [9.711632, 1.542, 4.042656], [11.134221, -0.0, 1.209223], [4.762191, 1.542, 1.135268], [0.034375, 0.0, 4.528259], [6.394723, 1.542, 4.577097]]}}], "superlattice": {"thicknesses_A": {"β-Al₀.₂₅Ga₁.₇₅O₃": 13.9, "β-Al₀.₇₅In₀.₅Ga₀.₇₅O₃": 14.3}, "atoms_held": [1, 4, 7, 10, 13, 16, 19, 21, 23, 25, 26, 28, 31, 34, 37, 39, 41, 44, 46, 48, 51, 53, 54, 56, 58, 60, 63, 66, 69, 72, 75, 78, 80, 82, 85, 88, 91, 93, 95, 98], "structure_before_relaxing_A": {"symbols": ["O", "O", "O", "O", "O", "O", "O", "O", "O", "O", "O", "O", "O", "O", "O", "O", "O", "O", "O", "O", "O", "O", "O", "O", "O", "O", "O", "O", "O", "O", "Al", "Al", "Al", "Ga", "Ga", "Ga", "Ga", "Ga", "Ga", "Ga", "Ga", "Ga", "Ga", "Ga", "Ga", "Ga", "Ga", "Ga", "Ga", "Ga", "O", "O", "O", "O", "O", "O", "O", "O", "O", "O", "O", "O", "O", "O", "O", "O", "O", "O", "O", "O", "O", "O", "O", "O", "O", "O", "O", "O", "O", "O", "In", "In", "Al", "Al", "In", "In", "In", "Al", "Al", "Al", "Al", "Al", "Ga", "Ga", "Ga", "Ga", "Ga", "Ga", "Ga", "Ga"], "cell": [[12.45, 0.0, 0.0], [0.0, 3.084, 0.0], [5.676807, 0.0, 28.181245]], "positions": [[1.836562, 0.0, 0.593101], [12.874673, 0.0, 6.144458], [11.462784, 0.0, 11.695815], [8.038378, 1.542, 0.6504], [6.626489, 1.542, 6.201757], [5.2146, 1.542, 11.753114], [5.893737, 0.0, 1.456617], [4.481848, 0.0, 7.007974], [3.069959, 0.0, 12.559331], [12.032791, 1.542, 1.432425], [10.620902, 1.542, 6.983782], [9.209013, 1.542, 12.535139], [9.60494, 0.0, 2.368177], [8.193051, 0.0, 7.919534], [6.781162, 0.0, 13.470891], [3.462334, 1.542, 2.409056], [2.050445, 1.542, 7.960413], [13.088556, 1.542, 13.51177], [1.37781, 0.0, 3.144957], [12.415921, 0.0, 8.696314], [7.584348, 1.542, 3.108207], [6.172459, 1.542, 8.659564], [5.235697, 0.0, 4.122697], [3.823808, 0.0, 9.674054], [11.417402, 1.542, 4.094659], [10.005513, 1.542, 9.646016], [9.162126, 0.0, 4.935399], [7.750237, 0.0, 10.486756], [2.989848, 1.542, 4.971765], [14.027959, 1.542, 10.523122], [7.757379, 0.0, 1.742883], [6.34549, 0.0, 7.29424], [4.933601, 0.0, 12.845597], [1.537894, 1.542, 1.737351], [12.576005, 1.542, 7.288708], [11.164116, 1.542, 12.840065], [3.301237, 0.0, 3.824443], [1.889348, 0.0, 9.3758], [9.477957, 1.542, 3.790392], [8.066068, 1.542, 9.341749], [11.042912, 0.0, 1.158506], [9.631023, 0.0, 6.709863], [8.219134, 0.0, 12.26122], [4.895385, 1.542, 1.190211], [3.483496, 1.542, 6.741568], [14.521607, 1.542, 12.292925], [12.408917, 0.0, 4.372304], [10.997028, 0.0, 9.923661], [6.223458, 1.542, 4.410013], [4.811569, 1.542, 9.96137], [9.980356, 0.0, 17.357041], [8.682968, 0.0, 23.078182], [4.064931, 1.542, 17.303779], [15.217543, 1.542, 23.02492], [14.002879, 0.0, 18.199919], [12.705491, 0.0, 23.92106], [7.837587, 1.542, 18.173205], [6.540199, 1.542, 23.894346], [5.753845, 0.0, 19.325143], [16.906457, 0.0, 25.046284], [11.587715, 1.542, 19.033564], [10.290327, 1.542, 24.754705], [10.814376, 0.0, 14.103896], [9.516988, 0.0, 19.825037], [8.2196, 0.0, 25.546178], [4.971701, 1.542, 14.449871], [16.124313, 1.542, 20.171012], [14.826925, 1.542, 25.892153], [15.003831, 0.0, 15.256986], [13.706443, 0.0, 20.978127], [12.409055, 0.0, 26.699268], [8.64489, 1.542, 15.283197], [7.347502, 1.542, 21.004338], [6.050114, 1.542, 26.725479], [6.571079, 0.0, 16.18638], [5.273691, 0.0, 21.907521], [16.426303, 0.0, 27.628662], [12.463767, 1.542, 16.164044], [11.166379, 1.542, 21.885185], [9.868991, 1.542, 27.606326], [16.138821, 0.0, 18.6355], [14.841433, 0.0, 24.356641], [9.67832, 1.542, 18.448754], [8.380932, 1.542, 24.169895], [12.880343, 0.0, 14.834082], [11.582955, 0.0, 20.555223], [10.285567, 0.0, 26.276364], [6.830603, 1.542, 15.060478], [5.533215, 1.542, 20.781619], [16.685827, 1.542, 26.50276], [6.955804, 0.0, 17.948186], [5.658416, 0.0, 23.669327], [13.033774, 1.542, 17.874231], [11.736386, 1.542, 23.595372], [9.603346, 0.0, 15.546081], [8.305958, 0.0, 21.267222], [7.00857, 0.0, 26.988363], [3.513694, 1.542, 15.594919], [14.666306, 1.542, 21.31606], [13.368918, 1.542, 27.037201]]}, "structure_after_relaxing_A": {"symbols": ["O", "O", "O", "O", "O", "O", "O", "O", "O", "O", "O", "O", "O", "O", "O", "O", "O", "O", "O", "O", "O", "O", "O", "O", "O", "O", "O", "O", "O", "O", "Al", "Al", "Al", "Ga", "Ga", "Ga", "Ga", "Ga", "Ga", "Ga", "Ga", "Ga", "Ga", "Ga", "Ga", "Ga", "Ga", "Ga", "Ga", "Ga", "O", "O", "O", "O", "O", "O", "O", "O", "O", "O", "O", "O", "O", "O", "O", "O", "O", "O", "O", "O", "O", "O", "O", "O", "O", "O", "O", "O", "O", "O", "In", "In", "Al", "Al", "In", "In", "In", "Al", "Al", "Al", "Al", "Al", "Ga", "Ga", "Ga", "Ga", "Ga", "Ga", "Ga", "Ga"], "cell": [[12.45, 0.0, 0.0], [0.0, 3.084, 0.0], [5.676807, 0.0, 28.181245]], "positions": [[1.811262, 0.0, 0.553736], [12.874673, 0.0, 6.144458], [11.428105, 0.0, 11.682544], [8.072108, 1.542, 0.69533], [6.626489, 1.542, 6.201757], [5.267992, 1.542, 11.788588], [5.918073, 0.0, 1.445615], [4.481848, 0.0, 7.007974], [3.153422, 0.0, 12.627953], [12.021212, 1.542, 1.438403], [10.620902, 1.542, 6.983782], [9.160899, 1.542, 12.498386], [9.621526, 0.0, 2.368802], [8.193051, 0.0, 7.919534], [6.839743, 0.0, 13.589129], [3.453055, 1.542, 2.416245], [2.050445, 1.542, 7.960413], [13.114374, 1.542, 13.380752], [1.372665, 0.0, 3.132753], [12.415921, 0.0, 8.696314], [7.592048, 1.542, 3.121383], [6.172459, 1.542, 8.659564], [5.235738, 0.0, 4.108818], [3.823808, 0.0, 9.674054], [11.420873, 1.542, 4.107548], [10.005513, 1.542, 9.646016], [9.162126, 0.0, 4.935399], [7.730358, 0.0, 10.488234], [2.989848, 1.542, 4.971765], [14.069249, 1.542, 10.525833], [7.774349, 0.0, 1.784616], [6.34549, 0.0, 7.29424], [5.045252, 0.0, 12.916685], [1.526228, 1.542, 1.703687], [12.576005, 1.542, 7.288708], [11.073913, 1.542, 12.802974], [3.284521, 0.0, 3.82228], [1.889348, 0.0, 9.3758], [9.498618, 1.542, 3.79285], [8.066068, 1.542, 9.341749], [11.044333, 0.0, 1.116366], [9.631023, 0.0, 6.709863], [8.177118, 0.0, 12.279809], [4.899839, 1.542, 1.230154], [3.483496, 1.542, 6.741568], [14.620099, 1.542, 12.269387], [12.408917, 0.0, 4.372304], [10.987966, 0.0, 9.912654], [6.223458, 1.542, 4.410013], [4.827385, 1.542, 9.985701], [9.952186, 0.0, 17.346828], [8.682968, 0.0, 23.078182], [4.117198, 1.542, 17.305898], [15.217543, 1.542, 23.02492], [14.002879, 0.0, 18.199919], [12.697641, 0.0, 23.895686], [7.837587, 1.542, 18.173205], [6.545424, 1.542, 23.913541], [5.753845, 0.0, 19.325143], [16.893745, 0.0, 25.0168], [11.587715, 1.542, 19.033564], [10.302791, 1.542, 24.783014], [10.878658, 0.0, 14.193122], [9.516988, 0.0, 19.825037], [8.242678, 0.0, 25.559386], [4.932654, 1.542, 14.298765], [16.124313, 1.542, 20.171012], [14.803612, 1.542, 25.875273], [15.049886, 0.0, 15.351113], [13.706443, 0.0, 20.978127], [12.459616, 0.0, 26.682886], [8.580336, 1.542, 15.227355], [7.347502, 1.542, 21.004338], [6.024174, 1.542, 26.728576], [6.516073, 0.0, 16.174189], [5.273691, 0.0, 21.907521], [16.351347, 0.0, 27.499407], [12.457132, 1.542, 16.186662], [11.166379, 1.542, 21.885185], [9.978514, 1.542, 27.688597], [16.138821, 0.0, 18.6355], [14.796933, 0.0, 24.348571], [9.67832, 1.542, 18.448754], [8.404787, 1.542, 24.177747], [12.967551, 0.0, 14.89117], [11.582955, 0.0, 20.555223], [10.316834, 0.0, 26.334849], [6.731147, 1.542, 15.034991], [5.533215, 1.542, 20.781619], [16.668019, 1.542, 26.401351], [6.941693, 0.0, 17.942391], [5.658416, 0.0, 23.669327], [13.041114, 1.542, 17.883134], [11.736386, 1.542, 23.595372], [9.559923, 0.0, 15.545003], [8.305958, 0.0, 21.267222], [6.998409, 0.0, 26.953732], [3.584792, 1.542, 15.574811], [14.666306, 1.542, 21.31606], [13.388969, 1.542, 27.101043]]}}, "run_times": ["r²SCAN relaxation of a strained layer in the DFT code, 2 runs (20 atoms): 32 to 83 s each on 16 vCPUs (AMD EPYC).", "r²SCAN bands and permittivity of a strained layer in the DFT code, 2 runs (20 atoms): 125 to 159 s each on 16 vCPUs (AMD EPYC, Intel Xeon).", "r²SCAN, HSE06, dielectric-dependent hybrid and spin–orbit levels of a strained layer in the DFT code, 2 runs (20 atoms): 117 to 134 s each on 16 vCPUs (Intel Xeon).", "r²SCAN relaxation of the superlattice (100 atoms): 111 s on 16 vCPUs (AMD EPYC)."]}